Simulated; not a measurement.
{"formula": "La4AgIn", "space_group": "P4/mmm", "property": "Bader charges", "method": {"name": "r²SCAN, with Bader's analysis of the density", "program": "our DFT code", "known_error": "In our tests on over 100 crystals, our DFT code's and VASP's mean charges of an element differed by 0.01 e in the median, and by about 0.3 e at most, in perchlorates, where our DFT code's match a calculation with all the electrons."}, "notes": ["Sites are numbered by element in the order of the structure's list, and are given only where an element's atoms differ by 0.05 e or more.", "A Bader charge is not an oxidation state: in a salt it's usually smaller, and in an alloy it also counts how the atoms share the space.", "Our own script averages the atoms' charges, and gives any maximum of the density on a bond between two like atoms of a non-metal or metalloid to those atoms.", "Electrons between the atoms, as in an electride, count as an atom's unless the density has a maximum there.", "The remaining notes are on the crystal's structure and ground state.", "r²SCAN can give a metal moments that are too large, or that the real one lacks, and can choose the wrong order."], "caution": "The crystal's structure or ground state is in some doubt; see the notes after the results.", "values": {"mean_charges_e": {"La": 0.71, "Ag": -1.45, "In": -1.39}, "charges_of_unlike_sites_e": {"La1": 0.74, "La2": 0.68}, "mean_basin_volumes_Å3": {"La": 31.5, "Ag": 33.2, "In": 37.2}}, "structure": {"cell": {"a": 3.918, "c": 12.801}, "sites": [["La", "2g", 0, 0, 0.3472], ["La", "2h", 0.5, 0.5, 0.1428], ["Ag", "1a", 0, 0, 0], ["In", "1d", 0.5, 0.5, 0.5]], "relaxed_in": "r²SCAN", "starting_structure": "a calculated one from the Alexandria database"}, "ground_state": {"method": "r²SCAN", "program": "our DFT code", "energy_above_hull_meV_per_atom": 49, "magnetic_order": "antiferromagnetic", "kind_of_order_is_decided_in_this_method": false}, "notes_on_the_results": {"notes": ["The remaining notes are on the crystal's structure and ground state.", "The magnetic order is undecided, since the lowest states are too close to rank with confidence."]}, "run_times": {"this_property": ["Our DFT code, r²SCAN single point with Bader charges (12 atoms, 256 k-points, spin-polarised): 52 s on 16 vCPUs (Intel Xeon)."]}}